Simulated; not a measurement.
{"material": "amorphous SiO₂/largely crystalline HfO₂ with an oxide layer of 50% Ce and 50% Y", "family": "dipole layers between amorphous silica and largely crystalline hafnia", "design": {"dopant": "Y", "codopant": "Ce", "share": 50}, "added_cations_1e14_per_cm2": {"Ce": 3.63, "Y": 3.63}, "method": "Learned potentials made this structure. NEP89 quenched the two films, and PET-MAD relaxed them, and then, with every mass set to 25 u, melted the middle of the stack at 5000 K, held it at 3200 K for 4.5 ps, cooled it to 1400 K in 9 ps and then to 100 K, and relaxed it. r²SCAN at 500 eV (PAW, Γ point, dipole correction) then relaxed it for up to 12 steps, towards 0.12 eV/Å. Atoms tagged 0 stayed where the potentials put them, and those tagged 2 moved as one body. The undoped stacks' and crystalline oxides' values were calculated beforehand in the DFT code, with the same PAW files. A threshold shift is the vacuum step of a blank, which is the same stack with a layer of HfO₂, less this stack's.", "check_against_measurements": "This method missed its check: for six elements, differences between mean shifts were 0.32 V off, where 0.25 was allowed and predicting no change gives 0.44. That supports a large change's direction, and not its size. The other quantities are unchecked. No measured shift was compared for Ce. Measured with Y alone, in other stacks: −0.14 V for 0.1 nm of its oxide, and −0.22 V for 0.7 nm (Zheng et al., IEEE Transactions on Electron Devices, 2022).", "limits": "There is no silicon channel, gate metal or fixed charge, and the layer was put at the interface by hand. The potentials have no explicit long-range electrostatics. PET-MAD's energies favour large dipoles more than r²SCAN's do, so it probably exaggerates differences between layers. The slab's free faces can set its gap. The melt's height is fixed by an assumed volume for each oxide, which the added thickness mostly repeats.", "note": "This is one small glass. Its step scatters from glass to glass by 0.6 to 1.2 V, depending on the layer, so only the mean of many is a prediction. A state's shares are as the DFT code divides it among the atoms, and another division would give other shares.", "zero_of_the_shifts": "The blank only adds HfO₂ to HfO₂, which should shift nothing, yet its vacuum step lies 0.26 ± 0.05 V from that of the stack with no layer, for an unknown cause. So the zero of these shifts is unsure by about that much, and those from the blank were mostly more negative than the measured ones.", "threshold_shift_of_all_cells_V": {"mean": -0.413, "standard_error": 0.062, "cells": 125, "mean_from_the_stack_with_no_layer": -0.145}, "r2SCAN": {"vacuum_step_hafnia_less_silica_eV": -2.232, "slab_gap_eV": 1.311, "highest_filled_state_shares": {"Si": 0.02, "O": 0.94, "Hf": 0.0, "Y": 0.02, "Ce": 0.01}, "lowest_empty_state_shares": {"Si": 0.0, "O": 0.04, "Hf": 0.0, "Y": 0.0, "Ce": 0.96}, "threshold_shift_V": 0.632, "largest_force_left_eV_per_angstrom": 0.094, "dopants": {"Ce": {"effective_coordination_number": 4.9, "oxygen_bond_angstrom": 2.232, "share_of_its_oxygens_on_Si": 0.33, "share_of_its_oxygens_on_Hf": 0.56}, "Y": {"effective_coordination_number": 5.15, "oxygen_bond_angstrom": 2.253, "share_of_its_oxygens_on_Si": 0.61, "share_of_its_oxygens_on_Hf": 0.28}}, "Si_O_Si_bridges": 41, "oxygens_on_one_Si": 14, "O_O_bonds": 0}, "structure_from_the_learned_potentials": {"cell_angstrom": [10.5, 10.5, 29.0], "elements": "Si Si Si Si O Si O O O O O O O O Si O Si O O O O Si Si O Si O Si Si O Si O Si O O Si O O Si Si O Si O O O Si O Si O O O O O O O O Si O O O Si O O O O O O Si O O O Si O O O O Hf Hf Hf O O Hf O Hf O Hf O O Hf O O Hf Hf O O Hf Hf O O Hf Hf O O O O Hf O O Hf O Hf O O Hf O O O O O O O Hf O O O O Hf Hf O O O O O Hf Hf O O O O O O O O Hf Hf O O O O O Y Y O O Ce Ce Y O O Y O Ce O Ce O O O", "tags": "1011010101001010100110011001000000101001000111001101111100101101010111101222222221111221111221211111112211122121212122121112112122111222121222221111111111111111111111", "positions_angstrom": [[5.56, 1.108, 10.718], [0.029, 0.477, 6.068], [2.704, 2.984, 11.45], [1.283, 1.278, 9.685], [0.359, 4.674, 5.428], [0.158, 3.927, 10.888], [9.82, 3.483, 7.451], [4.451, 2.644, 19.616], [0.684, 6.24, 7.638], [7.06, 1.246, 11.204], [0.181, 1.954, 5.416], [3.672, 9.9, 7.72], [10.154, 7.658, 9.845], [10.15, 7.222, 5.44], [4.575, 3.833, 9.371], [7.643, 7.976, 5.517], [10.295, 6.282, 9.019], [6.54, 6.491, 7.316], [8.519, 3.264, 5.148], [5.328, 10.493, 9.609], [8.654, 9.753, 12.883], [5.299, 6.483, 8.327], [2.772, 0.63, 7.118], [7.276, 7.675, 16.257], [8.42, 1.444, 10.38], [7.267, 3.893, 7.37], [9.726, 9.904, 8.589], [4.375, 1.59, 13.437], [4.418, 3.445, 7.819], [9.18, 8.419, 5.944], [9.658, 9.838, 5.268], [4.358, 3.107, 6.249], [4.987, 6.878, 5.237], [2.139, 1.494, 8.346], [8.925, 5.143, 13.056], [1.559, 10.446, 6.276], [4.771, 0.695, 12.11], [0.732, 6.16, 6.008], [6.57, 6.749, 5.727], [5.13, 7.96, 8.971], [3.713, 6.039, 5.9], [9.44, 8.628, 7.563], [3.912, 6.239, 7.504], [3.197, 3.958, 10.254], [4.249, 9.327, 9.184], [4.196, 7.885, 13.421], [8.556, 4.02, 8.325], [9.779, 0.637, 7.512], [5.234, 2.59, 10.162], [3.375, 0.648, 14.274], [2.232, 6.563, 5.507], [9.482, 1.463, 11.616], [5.377, 5.257, 9.416], [1.422, 7.782, 13.133], [8.328, 2.853, 9.501], [9.778, 0.481, 12.901], [7.074, 5.351, 5.077], [8.817, 5.601, 8.648], [9.632, 8.035, 14.752], [9.993, 3.36, 5.839], [0.543, 5.217, 10.014], [2.365, 1.458, 10.932], [3.708, 4.437, 5.552], [0.566, 10.306, 9.53], [3.584, 1.677, 6.16], [5.505, 2.107, 14.452], [7.146, 3.866, 5.745], [3.608, 2.908, 12.794], [3.214, 9.158, 10.388], [8.549, 0.0, 9.564], [4.052, 6.632, 14.431], [5.812, 2.971, 5.515], [2.15, 3.078, 18.757], [0.69, 6.6, 23.87], [7.694, 6.6, 23.863], [4.193, 10.481, 22.393], [5.942, 2.646, 23.493], [7.693, 10.483, 22.394], [5.942, 4.116, 22.1], [9.445, 6.645, 21.908], [9.442, 2.645, 23.5], [5.449, 5.893, 14.677], [0.651, 9.36, 18.449], [7.52, 2.622, 19.788], [9.192, 1.566, 16.191], [5.944, 6.644, 21.907], [9.443, 4.117, 22.109], [3.993, 4.211, 18.437], [6.119, 0.812, 17.928], [7.764, 5.404, 20.243], [5.966, 1.284, 19.811], [7.693, 5.231, 22.39], [7.689, 3.793, 23.92], [1.515, 8.85, 16.708], [0.693, 5.233, 22.396], [7.946, 4.12, 18.54], [4.265, 0.175, 20.317], [7.518, 7.869, 19.651], [0.689, 4.333, 18.015], [2.705, 1.314, 19.624], [2.465, 5.58, 18.252], [9.798, 3.14, 18.981], [2.439, 1.397, 21.91], [2.442, 9.369, 22.109], [9.315, 1.397, 19.783], [2.596, 8.501, 19.026], [9.716, 0.551, 17.949], [0.691, 10.483, 22.396], [5.944, 1.393, 21.91], [5.996, 6.56, 19.718], [2.439, 6.648, 21.912], [0.348, 2.866, 16.416], [4.193, 5.232, 22.392], [5.15, 7.821, 18.436], [4.194, 6.598, 23.866], [4.355, 3.41, 16.68], [9.442, 9.368, 22.104], [4.193, 3.791, 23.918], [2.935, 0.378, 17.878], [5.943, 9.366, 22.103], [3.642, 8.627, 17.262], [7.729, 0.134, 20.219], [9.382, 5.524, 18.128], [0.692, 1.351, 23.871], [4.135, 5.651, 20.232], [9.332, 6.922, 19.655], [2.442, 2.645, 23.496], [1.003, 5.299, 16.233], [7.691, 9.042, 23.921], [0.689, 9.043, 23.921], [6.022, 4.976, 18.327], [0.632, 5.445, 20.159], [2.215, 6.751, 19.876], [2.441, 7.896, 23.497], [4.193, 9.04, 23.92], [0.693, 3.793, 23.923], [0.499, 8.011, 20.044], [7.693, 1.35, 23.87], [9.796, 1.371, 14.271], [4.192, 1.349, 23.865], [2.443, 4.118, 22.107], [9.442, 1.396, 21.914], [5.943, 7.894, 23.493], [9.442, 7.894, 23.494], [5.084, 9.569, 16.335], [0.762, 0.426, 20.076], [8.527, 6.696, 12.698], [8.024, 10.33, 15.917], [10.386, 5.219, 13.85], [4.486, 1.141, 16.374], [6.266, 4.038, 15.27], [3.412, 7.236, 15.854], [2.809, 5.513, 14.165], [7.218, 9.24, 17.677], [1.038, 7.249, 15.14], [10.113, 8.167, 11.989], [9.478, 8.354, 18.114], [1.321, 3.64, 12.038], [2.885, 9.408, 12.519], [0.65, 10.188, 12.559], [7.633, 8.368, 14.4], [9.304, 4.282, 11.686], [1.382, 3.925, 14.618], [7.874, 3.048, 16.734], [0.38, 2.63, 9.889], [7.868, 4.35, 13.934]]}, "structure_after_r2SCAN": {"cell_angstrom": [10.5, 10.5, 29.0], "elements": "Si Si Si Si O Si O O O O O O O O Si O Si O O O O Si Si O Si O Si Si O Si O Si O O Si O O Si Si O Si O O O Si O Si O O O O O O O O Si O O O Si O O O O O O Si O O O Si O O O O Hf Hf Hf O O Hf O Hf O Hf O O Hf O O Hf Hf O O Hf Hf O O Hf Hf O O O O Hf O O Hf O Hf O O Hf O O O O O O O Hf O O O O Hf Hf O O O O O Hf Hf O O O O O O O O Hf Hf O O O O O Y Y O O Ce Ce Y O O Y O Ce O Ce O O O", "tags": "1011010101001010100110011001000000101001000111001101111100101101010111101222222221111221111221211111112211122121212122121112112122111222121222221111111111111111111111", "positions_angstrom": [[5.628, 1.107, 10.633], [0.029, 0.477, 6.068], [2.733, 2.955, 11.41], [1.279, 1.274, 9.67], [0.359, 4.674, 5.428], [0.194, 3.931, 10.834], [9.82, 3.483, 7.451], [4.708, 2.351, 19.426], [0.684, 6.24, 7.638], [7.105, 1.244, 11.199], [0.181, 1.954, 5.416], [3.672, 9.9, 7.72], [10.158, 7.674, 9.816], [10.15, 7.222, 5.44], [4.617, 3.838, 9.354], [7.643, 7.976, 5.517], [10.291, 6.295, 9.001], [6.54, 6.491, 7.316], [8.519, 3.264, 5.148], [5.405, 10.502, 9.518], [8.738, 9.71, 12.714], [5.299, 6.483, 8.327], [2.772, 0.63, 7.118], [7.533, 7.484, 16.055], [8.448, 1.433, 10.343], [7.267, 3.893, 7.37], [9.726, 9.904, 8.589], [4.46, 1.534, 13.333], [4.418, 3.445, 7.819], [9.18, 8.419, 5.944], [9.658, 9.838, 5.268], [4.358, 3.107, 6.249], [4.987, 6.878, 5.237], [2.139, 1.494, 8.346], [9.016, 5.132, 12.993], [1.559, 10.446, 6.276], [4.791, 0.671, 11.984], [0.732, 6.16, 6.008], [6.57, 6.749, 5.727], [5.159, 7.962, 8.96], [3.713, 6.039, 5.9], [9.44, 8.628, 7.563], [3.912, 6.239, 7.504], [3.246, 3.942, 10.248], [4.299, 9.338, 9.145], [4.351, 7.768, 13.264], [8.556, 4.02, 8.325], [9.779, 0.637, 7.512], [5.308, 2.603, 10.127], [3.54, 0.548, 14.208], [2.232, 6.563, 5.507], [9.573, 1.431, 11.524], [5.405, 5.261, 9.414], [1.6, 7.709, 13.047], [8.342, 2.849, 9.494], [9.883, 0.404, 12.76], [7.074, 5.351, 5.077], [8.817, 5.601, 8.648], [9.785, 7.996, 14.456], [9.993, 3.36, 5.839], [0.56, 5.264, 10.028], [2.358, 1.443, 10.917], [3.708, 4.437, 5.552], [0.56, 10.309, 9.525], [3.584, 1.677, 6.16], [5.682, 2.016, 14.252], [7.146, 3.866, 5.745], [3.601, 2.838, 12.785], [3.269, 9.181, 10.35], [8.53, -0.008, 9.536], [4.142, 6.497, 14.237], [5.812, 2.971, 5.515], [2.396, 2.792, 18.575], [0.954, 6.278, 23.653], [7.958, 6.278, 23.646], [4.458, 10.159, 22.175], [6.207, 2.324, 23.276], [7.957, 10.161, 22.177], [6.207, 3.794, 21.883], [9.709, 6.323, 21.69], [9.706, 2.323, 23.282], [5.498, 5.698, 14.502], [0.868, 9.076, 18.286], [7.763, 2.325, 19.606], [9.362, 1.332, 16.04], [6.208, 6.322, 21.69], [9.708, 3.795, 21.892], [4.216, 3.928, 18.266], [6.417, 0.485, 17.751], [8.001, 5.108, 20.038], [6.215, 0.987, 19.616], [7.958, 4.909, 22.173], [7.953, 3.471, 23.703], [1.721, 8.734, 16.523], [0.957, 4.911, 22.178], [8.175, 3.824, 18.357], [4.527, -0.137, 20.107], [7.783, 7.564, 19.427], [0.92, 4.058, 17.839], [2.981, 1.027, 19.412], [2.706, 5.301, 18.042], [10.031, 2.845, 18.793], [2.704, 1.075, 21.693], [2.706, 9.047, 21.892], [9.548, 1.11, 19.589], [2.809, 8.223, 18.811], [9.884, 0.236, 17.766], [0.955, 10.161, 22.179], [6.209, 1.071, 21.693], [6.233, 6.29, 19.486], [2.703, 6.326, 21.695], [0.541, 2.656, 16.256], [4.457, 4.91, 22.174], [5.394, 7.597, 18.245], [4.459, 6.276, 23.648], [4.582, 3.156, 16.521], [9.706, 9.046, 21.887], [4.458, 3.469, 23.701], [3.304, 0.126, 17.67], [6.208, 9.044, 21.886], [3.898, 8.451, 17.067], [7.979, -0.178, 20.008], [9.611, 5.215, 17.934], [0.956, 1.029, 23.654], [4.39, 5.363, 20.014], [9.586, 6.602, 19.458], [2.707, 2.323, 23.279], [1.175, 5.1, 16.078], [7.956, 8.72, 23.703], [0.954, 8.721, 23.704], [6.266, 4.723, 18.092], [0.891, 5.139, 19.946], [2.466, 6.468, 19.662], [2.706, 7.574, 23.28], [4.458, 8.718, 23.702], [0.957, 3.471, 23.706], [0.742, 7.7, 19.866], [7.957, 1.028, 23.652], [9.934, 1.296, 14.125], [4.456, 1.027, 23.648], [2.707, 3.796, 21.89], [9.706, 1.074, 21.696], [6.207, 7.572, 23.276], [9.706, 7.572, 23.276], [5.344, 9.312, 16.058], [1.023, 0.138, 19.848], [8.541, 6.647, 12.598], [8.197, 10.147, 15.697], [10.503, 5.271, 13.721], [4.836, 0.903, 16.171], [6.398, 3.935, 15.174], [3.536, 7.091, 15.674], [2.875, 5.414, 13.972], [7.521, 8.967, 17.519], [1.122, 7.156, 15.019], [10.255, 8.081, 11.96], [9.759, 8.008, 17.885], [1.354, 3.633, 11.983], [3.019, 9.338, 12.46], [0.756, 10.107, 12.469], [7.713, 8.299, 14.187], [9.338, 4.23, 11.646], [1.461, 3.822, 14.454], [8.041, 2.773, 16.57], [0.416, 2.661, 9.828], [8.052, 4.328, 13.952]]}, "run_times": ["melt and quench of 2 cells with the learned potential PET-MAD, 64 runs (166 atoms): 2,122 to 6,489 s each on 4 vCPUs (AMD EPYC, Intel Xeon).", "r²SCAN relaxation, 128 runs (166 atoms): 437 to 18,633 s each on 16 vCPUs (AMD EPYC, Intel Xeon).", "HSE06 single point, 4 runs (166 atoms): 492 to 839 s each on 16 vCPUs (AMD EPYC)."]}